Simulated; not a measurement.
{"formula": "NbOBr2", "space_group": "C2", "property": "spontaneous polarisation and its reversal", "method": {"name": "r²SCAN+rVV10, by the Berry phase along a path from a relaxed non-polar structure, at 0 K", "program": "The DFT code, with our own scripts for that structure, the path, the branch and the barrier", "known_error": "In our tests on 22 ferroelectric phases, the polarisation at 0 K was typically 28% from the one measured at finite temperature and usually too high, by half or more in all five with barriers under 5 meV per atom. At worst it was 6.6 times the measured one in SrBi₂Ta₂O₉ and 3.5 times in Sn₂P₂S₆, or 1.9 and 2.3 times other published values, which we took up only after seeing those misses. No measurement tests the barrier or the field."}, "notes": ["The polarisation is the change from the reference, a non-polar structure halfway to the reversed crystal, on the one branch that the Berry phase follows over 5 points of a path from there to the crystal, which are interpolated and not relaxed. It is the charge that this route carries, and one that moves other atoms, or turns whole molecules, can give another size or the opposite sign.", "The reference was relaxed with its symmetry held, and is given with its own axes, origin and order of sites.", "The shifts of the crystal's sites run from the reference to the crystal, and are measured from the mean of the O atoms.", "The reference is the top of the path. Another route could be easier.", "The ideal field comes from the path's steepest slope of the energy against the polarisation, with the whole crystal turning over at once. Real crystals switch at far lower fields, by moving the walls between domains, if they don't break down first.", "Of four far references that were found, DFT was given only the two that a learned potential, PET-OMat, chose after relaxing each itself. No value here is the potential's."], "caution": "Some of these results are doubtful; see the notes after them.", "values": {"spontaneous_polarisation_μC_per_cm2": 20.5, "switching_barrier_upper_bound_meV_per_atom": 2.1, "polar_well_depth_upper_bound_meV_per_atom": 2.1, "ideal_switching_field_upper_bound_MV_per_cm": 1.1, "its_components_along_the_axes_μC_per_cm2": {"b": -20.5}, "quanta_between_branches_μC_per_cm2": {"b": 34.0}, "shifts_along_the_polarisation_Å": {"Nb": 0.12, "O": 0.0, "Br1": -0.04, "Br2": -0.02}, "reference_band_gap_eV": 0.9, "reference_energy_above_the_crystal_meV_per_atom": 2.1, "reference_structure": {"space_group": "C2/m", "cell": {"a": 13.983, "b": 3.837, "c": 7.022, "beta": 105.4}, "sites": [["Nb", "4i", 0.0003, 0, 0.2859], ["O", "4i", 0.4986, 0, 0.7222], ["Br", "4i", 0.1324, 0, 0.0687], ["Br", "4i", 0.1555, 0, 0.584]]}}, "structure": {"cell": {"a": 13.946, "b": 3.874, "c": 7.015, "beta": 105.41}, "sites": [["Nb", "4c", 0.0004, 0, 0.2858], ["O", "4c", 0.001, 0.5308, 0.2789], ["Br", "4c", 0.1323, 0.0418, 0.0688], ["Br", "4c", 0.1557, 0.0362, 0.584]], "relaxed_in": "r²SCAN+rVV10", "starting_structure": "a calculated one from the Materials Project"}, "ground_state": {"method": "r²SCAN+rVV10", "program": "dft", "energy_above_hull_meV_per_atom": 0, "magnetic_order": "none"}, "notes_on_the_results": {"notes": ["The path has a gap at every point that was calculated.", "The search went on to far references, which take a large shear, or a shift of over 1.2 Å for some atom or 0.56 Å as a root mean square. Their paths' values are printed only for comparison, since a real crystal may well not switch by so long a route.", "A far one, in space group Immm, lies 15.4 meV per atom above the crystal. Its unrelaxed path's barrier is 15.4 meV per atom, and it carries 20.5 μC/cm².", "A far one, in space group Cmmm, lies 20.2 meV per atom above the crystal. Its unrelaxed path's barrier is 20.2 meV per atom, and it carries 20.5 μC/cm².", "The remaining notes are on the crystal's structure and ground state.", "At its size, the gap in r²SCAN+rVV10 is typically 20 to 40% too narrow, by our tests, and can be under half the real one."]}, "run_times": {"this_property": ["r²SCAN+rVV10 relaxation, 3 runs (8 atoms): from 14 s (48 k-points, 8 steps) to 16 s (60 k-points, 8 steps) on 4 vCPUs (AMD EPYC), summing to 45 s.", "r²SCAN+rVV10 relaxation, 5 runs (8 atoms): from 4 s to 11 s (both of those: 192 k-points, 2 steps) on 16 vCPUs (AMD EPYC), summing to 36 s.", "r²SCAN+rVV10 single point with band energies, 3 runs (8 atoms): from 8 s (135 k-points, bands at 136 k-points) to 17 s (135 k-points, bands at 226 k-points) on 16 vCPUs (AMD EPYC), summing to 38 s.", "r²SCAN+rVV10 single point with band energies, 5 runs (8 atoms): from 7 s (144 k-points, bands at 15 k-points) to 9 s (144 k-points, bands at 37 k-points) on 4 vCPUs (AMD EPYC), summing to 43 s.", "r²SCAN+rVV10 single point with Berry-phase polarisation, 23 runs (8 atoms): from 20 s (500 k-points) to 49 s (600 k-points) on 16 vCPUs (AMD EPYC), summing to 13 min.", "The learned potential PET-OMat, screening of polarisation-switching paths (8 atoms, 4 paths): 15 s on 4 vCPUs (AMD EPYC).", "Together these used 3.9 vCPU-hours."]}}